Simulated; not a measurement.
{"formula": "Sr2ZnGeSi2", "space_group": "P6_3/mmc", "property": "Bader charges", "method": {"name": "r²SCAN, with Bader's analysis of the density", "program": "our DFT code", "known_error": "In our tests on over 100 crystals, our DFT code's and VASP's mean charges of an element differed by 0.01 e in the median, and by about 0.3 e at most, in perchlorates, where our DFT code's match a calculation with all the electrons."}, "notes": ["A Bader charge is not an oxidation state: in a salt it's usually smaller, and in an alloy it also counts how the atoms share the space.", "Our own script averages the atoms' charges, and gives any maximum of the density on a bond between two like atoms of a non-metal or metalloid to those atoms.", "Electrons between the atoms, as in an electride, count as an atom's unless the density has a maximum there."], "structure": {"cell": {"a": 4.181, "c": 18.853}, "sites": [["Sr", "4e", 0, 0, 0.1276], ["Zn", "2c", "1/3", "2/3", 0.25], ["Ge", "2d", "1/3", "2/3", 0.75], ["Si", "4f", "1/3", "2/3", 0.0165]], "relaxed_in": "r²SCAN", "starting_structure": "a calculated one, made by putting other elements into a structure from the Materials Project or the Crystallography Open Database and relaxing it with the learned potential PET-OMat"}, "values": {"mean_charges_e": {"Sr": 1.36, "Zn": -0.16, "Ge": -1.18, "Si": -0.69}, "mean_basin_volumes_Å3": {"Sr": 19.7, "Zn": 19.6, "Ge": 30.0, "Si": 26.8}}, "ground_state": {"method": "r²SCAN", "program": "our DFT code", "energy_above_hull_meV_per_atom": 43, "magnetic_order": "none"}, "run_times": {"this_property": ["Our DFT code, r²SCAN single point with Bader charges (12 atoms, 432 k-points): 33 s on 4 vCPUs (AMD EPYC)."]}}